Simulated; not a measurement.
{"fragment": "C2H5", "formula": "C2H5", "covered_by": "CH2CHCH2*, 3 in the cell, or 2.7 a nm²", "face": "Mo(110)", "about": "Part of a network of reactions for the thermal atomic layer deposition of Mo on itself. The slab was cut from the crystal at rev-vdW-DF2's lattice (a = 3.149 Å), and is 6.7 Å thick, with its lowest 50% of atoms held. In rev-vdW-DF2's tests of this slab with Cl, CO and an adatom, a finer k-mesh than the energies' moved an energy of adsorption by up to 0.03 eV (1.5%), a wider cell (where the site was the same) by 0.02 eV (0.8%), and more held layers by 0.02 eV (0.9%), where the percentages are of those energies' mean size. ", "method": "Plane-wave PAW DFT in our DFT code. rev-vdW-DF2 made the structures and vibrations, from starts that learned potentials proposed, and r²SCAN+rVV10, optB88-vdW and RPBE are single points on those structures. optB88-vdW is close kin to rev-vdW-DF2, so their agreement shows little. RPBE has no dispersion, so it binds large fragments too weakly, to the slab and to each other. A star marks what is adsorbed. Energies are electronic, with no zero-point energy unless they say so. PET-MAD ran with D3 dispersion. The slab is Mo64, with its lowest 32 atoms held, in a cell of 1.12 nm² by 22.5 Å, with a dipole correction. Its k-mesh is 2×2 shifted for structures and 3×3 for energies, which are extrapolated from a Gaussian smearing of 0.2 eV. Each energy had a search for lower electronic states. rev-vdW-DF2's also tested for a magnet, and the other methods have spin only where it found one. In a bond or a structure the slab's atoms are marked (s) and the layer's (l), and z is from the slab's highest atom under the layer alone. Atoms count as bonded within 1.22 times the sum of their covalent radii plus 0.1 Å, and hollows of different stacking aren't told apart. Wavenumbers are with the slab held still, so by the reduced mass the stretch of a bond to one of its atoms is too low, by up to about half where that atom is much the lighter. The layer is held still too, so the stretch of a heavy atom's bond to one of its light atoms can be several times too low. The layer's copies are spectators, and whatever the equation names is added to them. Every structure has that same count, which stay whole on the slab but are arranged anew, and its energy is taken against the layer alone, as its own search arranged it, which needn't be the lowest way. What is added can squeeze the spectators into the rest of a small cell, which can cost more than on a wide face at this coverage. Only a metal atom that is added, bare or in a complex, may bond to spectators, and not if one of its ligands is their like. Any other bond to one counts as another species, and so as another step. Whether such a layer would form, or last at a process's temperature, isn't tested here.", "the_layer_alone_in_rev-vdW-DF2": {"copies_by_their_bonds": {"C to 1 Mo; C to 2 Mo; C to 3 Mo; H to 1 Mo (×2)": 2, "C to 1 Mo; C to 3 Mo (×2); H to 1 Mo (×2)": 1}}, "known_errors": ["Against 9 binding energies of H, O and small molecules on Ru, Rh and Ir, derived from measurements, the mean absolute error was 0.33 eV (29% of the mean size) in rev-vdW-DF2, 0.49 (43%) in r²SCAN+rVV10, 0.33 (29%) in optB88-vdW and 0.29 (25%) in RPBE. In rev-vdW-DF2, all of them were too strong. RPBE's error is mostly that of NH₃ and two alkanes, which it binds too weakly or not at all. In rev-vdW-DF2, 7 differences between them of over 0.2 eV (0.61 on average) were 25% off, and 100% had the right sign. So rev-vdW-DF2 missed our pass mark (0.2 eV and 25%, with differences under 50% off and 85% right in sign). Trends between faces are barely tested. No measured case had a halogen, a precursor or a large ligand, or was on Mo or a compound.", "That check is of clean faces. Among spectators only two values were checked, water's binding among O on Ru and CO's barrier to burning among O on Rh (with 0.44 of a layer, against the measured 0.5), and the mean absolute error was 0.18 eV (20% of the mean size) in rev-vdW-DF2, 0.33 (37%) in r²SCAN+rVV10, 0.18 (21%) in optB88-vdW and 0.27 (30%) in RPBE. These are too few for a pass.", "A lower arrangement may exist. A fragment that is no step's reactant has seldom had such a start.", "Of 161 random states and tops on covered faces, a search twice as long from another seed found one lower by over 0.1 eV for 29 (18%), by 1.12 eV at most, and only a higher one for 25. It found one for 1 of the 2 that had none.", "In 14 random cases with no spin in the narrower cells, VASP's r²SCAN+rVV10 gave the saddles' heights over their two ends within 0.008 eV of this program's on average (1.0% of their mean size), and 0.04 eV at worst."], "search": "The learned potential PET-MAD relaxed 72 starts, and then 32 changes to the lowest. Some were set aside, as a spectator broke up (5 starts); it bonded to a spectator (5 starts); it broke up (1 start). Another learned potential relaxed the lowest again. DFT relaxed 5 of the proposed structures.", "reaction": "2 CH4(g) → C2H5* + 1.5 H2(g)", "its_energy_eV": {"covered": {"rev-vdW-DF2": 0.66, "r²SCAN+rVV10": 0.66, "optB88-vdW": 0.68, "RPBE": 1.72, "range": "1.06 eV, 114% of their mean size (0.02 eV without RPBE)", "signs": "agree"}, "clean": {"rev-vdW-DF2": 0.4, "r²SCAN+rVV10": 0.38, "optB88-vdW": 0.49, "RPBE": 1.32}}, "rise_from_the_clean_face_eV": {"rev-vdW-DF2": 0.26, "r²SCAN+rVV10": 0.28, "optB88-vdW": 0.19, "RPBE": 0.39, "range": "0.20 eV, 71% of their mean size (0.09 eV without RPBE)", "signs": "agree"}, "in_rev-vdW-DF2": {"bonded": "C to 3 Mo; H to 1 Mo (×3); C to 1 Mo", "bonded_on_the_clean_face": "C to 3 Mo; H to 1 Mo (×3); C to 1 Mo", "bonds_to_the_slab_Å": {"C1–Mo(s)": [2.28, 2.45, 2.46], "H2–Mo(s)": [2.16], "H3–Mo(s)": [2.16], "C4–Mo(s)": [2.58], "H7–Mo(s)": [2.11]}, "own_bonds_Å": {"C1–H2": 1.14, "C1–H3": 1.14, "C1–C4": 1.53, "C4–H5": 1.1, "C4–H6": 1.1, "C4–H7": 1.15}, "bader_charge_e": -0.55, "bader_charges_e": {"C1": -0.43, "H2": -0.04, "H3": -0.04, "C4": -0.03, "H5": 0.02, "H6": 0.02, "H7": -0.05}, "work_function_eV": {"the_layer_alone": 3.64, "with_it": 3.36}, "wavenumbers_cm-1": "150 159 230 271 288 391 612 929 952 1009 1143 1166 1259 1335 1379 1495 2404 2561 2578 2942 3003", "to_the_nearest_spectators_Å": ["H6–H(l) 2.46", "H5–H(l) 2.46", "H3–H(l) 3.88"], "structure_Å": "C1 0.00 0.00 1.69; H2 0.01 -1.10 1.97; H3 1.04 0.37 1.96; C4 -1.04 0.73 2.53; H5 -0.59 1.52 3.15; H6 -1.63 0.04 3.15; H7 -1.84 1.30 1.92; Mo(s) 1.45 0.87 -0.10; Mo(s) -0.31 -1.65 -0.10; Mo(s) -1.22 0.86 -0.04; H(l) -3.36 -1.32 2.06; H(l) 0.14 3.59 2.06; H(l) 2.88 3.63 2.95"}, "run_times": ["a search for a fragment's layers with the learned potential PET-MAD (128 atoms): 2,305 s on 16 vCPUs (AMD EPYC).", "anneals by molecular dynamics, and relaxations with a learned potential, and not DFT (88 atoms): 115 s on one shared H100.", "relaxations with a learned potential, and not DFT, 2 runs (88 to 95 atoms): 1 s each on one shared H100.", "rev-vdW-DF2 relaxation of a slab in our DFT code, 9 runs (88 to 95 atoms): 65 to 302 s each on 16 vCPUs (AMD EPYC, Intel Xeon).", "rev-vdW-DF2 single point on a slab in our DFT code, with a search for lower electronic states, 4 runs (88 to 95 atoms): 32 to 311 s each on 16 vCPUs (AMD EPYC).", "a search for a fragment's poses with the learned potential PET-MAD (71 atoms): 98 s on 16 vCPUs (AMD EPYC).", "a search for a fragment's poses among spectators with the learned potential PET-MAD (95 atoms): 346 s on 16 vCPUs (AMD EPYC).", "r²SCAN+rVV10 single point on a slab in our DFT code, with a search for lower electronic states, 2 runs (88 to 95 atoms): 117 to 171 s each on 16 vCPUs (AMD EPYC).", "optB88-vdW single point on a slab in our DFT code, with a search for lower electronic states, 2 runs (88 to 95 atoms): 44 to 69 s each on 16 vCPUs (AMD EPYC).", "RPBE single point on a slab in our DFT code, with a search for lower electronic states, 2 runs (88 to 95 atoms): 41 to 64 s each on 16 vCPUs (AMD EPYC, Intel Xeon).", "rev-vdW-DF2 force constants of an adsorbate by finite differences in our DFT code, 2 runs (95 atoms): 370 to 502 s each on 16 vCPUs (Intel Xeon)."]}